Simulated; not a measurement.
{"formula": "C18H12N2S2", "space_group": "C2", "property": "relaxed structure and formation energy", "method": {"name": "r²SCAN+rVV10", "program": "dft", "known_error": "On molecular and organic crystals with hydrogen in our tests, none with a Hubbard U, it put 14 formation energies 0.1 eV per atom below their measured enthalpies, and made volumes 5% too small, on average. Its competing phases and elements may have used any of our builds. Put on one zero, their energies agreed within 0.13 meV per atom in nine of ten, but about one magnetic run in fifty ended in another state."}, "notes": ["DFT took every step of the relaxation. No distortion of lower symmetry was looked for, except any that an order of spins or orbitals brings, so the crystal may be unstable against one.", "The hull is built from a list of measured and predicted phases of these elements, in the same method. Most of those were relaxed by a learned potential and then loosely by DFT, which in a few left the potential's cell as it was.", "The formation energy leaves out zero-point energy, which matters with so much hydrogen.", "The cohesive energy is relative to free atoms, and not to free molecules.", "An organic compound can lie far above the hull and still keep, since its bonds change only over high barriers.", "The groups are judged by their atoms' distances, and leave out bonds to metals.", "A label such as C1 counts that element's sites, in the structure's order.", "The formation energy is relative to graphite, H₂ molecules, N₂ molecules and orthorhombic S₈.", "Our list of phases has no other structure of this formula, so none was compared.", "In a crystal of molecules, the gap in r²SCAN+rVV10 was typically 35 to 45% narrower than by G₀W₀ in our tests."], "values": {"formation_energy_eV_per_atom": 0.07, "energy_above_hull_meV_per_atom": 232, "cohesive_energy_eV_per_atom": 5.3, "band_gap_eV": 3.24, "gap_is_direct": false, "least_direct_gap_eV": 3.26, "density_g_per_cm3": 1.46, "volume_Å3_per_atom": 10.71, "magnetic_order": "none", "covalent_groups_of_non_metals_per_formula_unit": {"C18H12N2S2": 1}, "dimensions_of_bonding": 0, "is_polar": true, "nearest_neighbours_Å": {"C–H": 1.08, "C–N": 1.32, "C–C": 1.39, "N–S": 1.64}, "neighbours": {"C1": "2 C at 1.39 and 1.45 Å (130° apart) and 1 S at 1.71 Å", "C2, C3, C6, C7 and C9": "1 H at 1.08 to 1.09 Å and 2 C at 1.39 to 1.40 Å (C–C–C 120 to 121°)", "C4 and C5": "3 C at 1.39 to 1.47 Å", "C8": "1 H at 1.09 Å, 1 N at 1.32 Å and 1 C at 1.42 Å (N–C–C 117°)", "H1, H2, H3, H4, H5 and H6": "1 C at 1.08 to 1.09 Å", "N": "1 C at 1.32 Å and 1 S at 1.64 Å (C–N–S 109°)", "S": "1 N at 1.64 Å and 1 C at 1.71 Å (N–S–C 95°)"}, "lowest_mixture_of_other_formulas": [{"formula": "C", "share_of_atoms": 0.5}, {"formula": "(NH4)2S", "space_group": "Fm-3m", "share_of_atoms": 0.243, "formation_energy_eV_per_atom": -0.377, "structure_is_from": "OQMD"}, {"formula": "CH4", "space_group": "I-43m", "share_of_atoms": 0.147, "formation_energy_eV_per_atom": -0.258, "structure_is_from": "the Materials Project"}, {"formula": "(NH4)2S5", "space_group": "P2_1/c", "share_of_atoms": 0.11, "formation_energy_eV_per_atom": -0.3, "structure_is_from": "the Materials Project"}], "energy_above_that_mixture_meV_per_atom": 232}, "measured": ["Measured at 100 K: a = 17.823 Å, b = 5.926 Å, c = 7.821 Å and β = 114.87° (Huang et al., Chemical communications (Cambridge, England), 2020; COD 7126357). The relaxed volume is 2.8% smaller. In the measured cell, the relaxed fractional coordinates put every atom but H within 0.05 Å of its measured place, and every H within 0.22 Å. A measured place of H is often rough, above all where it was found with X-rays, which hardly see H and put it too near the atom that it is bonded to.", "Measured: volume 11.02 Å³/atom (100 K, diffraction)."], "structure": {"cell": {"a": 17.733, "b": 5.827, "c": 7.79, "beta": 115.17}, "sites": [["C", "4c", 0.0396, -0.0042, 0.4931], ["C", "4c", 0.0913, 0.2849, 0.8667], ["C", "4c", 0.1067, 0.4528, 0.0042], ["C", "4c", 0.1097, 0.1313, 0.5859], ["C", "4c", 0.1228, 0.3075, 0.7305], ["C", "4c", 0.1535, 0.6461, 0.008], ["C", "4c", 0.1716, 0.5, 0.7386], ["C", "4c", 0.1713, 0.0714, 0.5223], ["C", "4c", 0.1865, 0.6677, 0.8757], ["H", "4c", 0.0564, 0.133, 0.8682], ["H", "4c", 0.0823, 0.431, 0.1096], ["H", "4c", 0.1651, 0.7774, 0.1148], ["H", "4c", 0.1979, 0.5184, 0.6367], ["H", "4c", 0.2245, 0.8153, 0.8804], ["H", "4c", 0.2323, 0.1517, 0.5732], ["N", "4c", 0.1528, 0.9056, 0.3957], ["S", "4c", 0.0582, 0.8117, 0.3438]], "relaxed_in": "r²SCAN+rVV10", "before_relaxation": {"source": "a measured one from the Crystallography Open Database", "space_group": "C2", "cell": {"a": 17.823, "b": 5.926, "c": 7.821, "beta": 114.87}, "sites": [["C", "4c", 0.04, 0, 0.4931], ["C", "4c", 0.0911, 0.2849, 0.8659], ["C", "4c", 0.1062, 0.449, 0.0022], ["C", "4c", 0.1088, 0.1314, 0.5852], ["C", "4c", 0.1221, 0.3063, 0.7302], ["C", "4c", 0.1525, 0.6393, 0.0058], ["C", "4c", 0.17, 0.4964, 0.7374], ["C", "4c", 0.1706, 0.0711, 0.5217], ["C", "4c", 0.185, 0.6604, 0.8739], ["H", "4c", 0.0598, 0.1589, 0.8647], ["H", "4c", 0.0853, 0.432, 0.0923], ["H", "4c", 0.1615, 0.7511, 0.0957], ["H", "4c", 0.1921, 0.5127, 0.6494], ["H", "4c", 0.217, 0.7855, 0.877], ["H", "4c", 0.2215, 0.1438, 0.5677], ["N", "4c", 0.1527, 0.909, 0.3957], ["S", "4c", 0.0577, 0.8177, 0.3439]]}}, "notes_on_the_results": {"notes": ["The strongest bonds, judged by their lengths, form separate C₁₈H₁₂N₂S₂ groups, and the shortest contact between those is H–N at 2.41 Å. Between atoms other than H it is C–N at 3.38 Å.", "No moments survive from a start with parallel spins.", "The band gap is indirect, from Γ to a point near k = (0.07, 0.46, −0.51). The least direct gap lies at Γ. Here k is in the reciprocal axes of the conventional cell."]}, "run_times": {"relaxation_and_ground_state": ["The learned potential PET-MAD, first guess at the structure, which DFT may not use (34 atoms): 39 s on 4 vCPUs (AMD EPYC).", "r²SCAN+rVV10 single point, 2 runs (34 atoms, spin-polarised): 8 s (24 k-points) and 10 s (36 k-points) on 16 vCPUs (AMD EPYC).", "r²SCAN+rVV10 relaxation, 7 runs (34 atoms): from 10 s (32 k-points, 2 steps) to 41 s (36 k-points, 18 steps) on 16 vCPUs (AMD EPYC), summing to 2.0 min.", "r²SCAN+rVV10 single point with band energies, 3 runs (34 atoms, 24 k-points): from 7 s (bands at 15 k-points) to 17 s (bands at 79 k-points) on 16 vCPUs (AMD EPYC), summing to 32 s.", "Together these used 48 vCPU-minutes."]}}